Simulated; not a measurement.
{"formula": "AgMgGaSe3", "space_group": "Cm", "property": "point defect", "of": {"defect": "Se vacancy", "site": ["Se", "2a", 0.4977, 0, 0.7179]}, "method": {"name": "r²SCAN+rVV10 supercell at one k-point, searched from several starting structures in PBEsol, corrected for its size, and set against HSE06's band edges", "program": "VASP 6.6.1, with our DFT code for the band edges and the permittivity, and pydefect 0.10.1 for the correction", "known_error": "Seven anion vacancies' levels were 0.6 eV from measured ones on average; formation energies were 0.5 eV off for Schottky and Frenkel pairs, nearly all in halides, and a like calculation of neutral oxygen vacancies was 0.8 eV off."}, "notes": ["Charges from +2 to −2 were calculated, in a supercell of 48 atoms whose images lie 10.1 Å apart. There, at one mean-value k-point, away from Γ, VASP relaxed 15 defect structures with PBEsol, and then, with r²SCAN+rVV10, the best at each charge that the defect held. A relaxation stops, often at its first step in the second functional, once it is predicted to gain under 4 meV more in the first or 8 meV in the second, and that gain is counted. One that runs out of steps may have up to 50 meV left. The size correction (after Kumagai and Oba) uses a static permittivity of 8.3 to 9.9 by axis. Of three sites it is on the one that is lowest at a charge of +2, by 0.27 and 0.58 eV in PBEsol. Its other charges were started only there, and on another site its levels may differ.", "Only the nearest neighbours are listed, so longer bonds may be left out.", "The remaining notes are on the crystal's structure and ground state.", "r²SCAN+rVV10 puts Cu's and Ag's filled d levels too high, so such a compound's gap is typically 0.6 to 1.1 eV too narrow, and can close."], "caution": "Some of these results are doubtful; see the notes after them.", "structure": {"cell": {"a": 13.7, "b": 4.051, "c": 6.013, "beta": 115.65}, "sites": [["Ag", "2a", 0, 0, 0], ["Mg", "2a", 0.3271, 0, 0.3167], ["Ga", "2a", 0.6588, 0, 0.6695], ["Se", "2a", 0.1665, 0, 0.4377], ["Se", "2a", 0.4977, 0, 0.7179], ["Se", "2a", 0.8182, 0, 0.0538]], "relaxed_in": "r²SCAN+rVV10", "starting_structure": "a calculated one, made by putting other elements into a structure from the Materials Project or the Crystallography Open Database and relaxing it with the learned potential PET-OMat"}, "values": {"host_band_gap_eV": 1.3, "stable_charges": [0], "transition_levels": [], "formation_energy_with_fermi_level_at_valence_band_top_eV": {"+2": 1.69, "0": 1.6, "-1": 3.06, "-2": 4.87}, "formation_energy_with_fermi_level_in_mid_gap_eV": 1.6, "growth_for_these_energies": {"favours_the_defect": "most", "chemical_potentials_from_elements_at_0_K_eV": {"Se": -0.59}, "in_equilibrium_with": ["the phases into which the crystal would decompose, in its place", "elemental Ag", "solid MgSe from the Materials Project", "solid AgGaSe₂ from the Materials Project", "solid MgGa₂Se₄ (structure by analogy)"]}, "opposite_growth": {"chemical_potentials_from_elements_at_0_K_eV": {"Se": -0.07}, "in_equilibrium_with": ["the phases into which the crystal would decompose, in its place", "solid MgSe from the Materials Project", "solid MgSe₂ from the Materials Project"], "adds_to_formation_energy_eV": 0.53}}, "ground_state": {"method": "r²SCAN+rVV10", "program": "our DFT code", "energy_above_hull_meV_per_atom": 37, "magnetic_order": "none"}, "notes_on_the_results": {"notes": ["Aligned by the mean electrostatic potential, HSE06's valence-band top lies 0.36 eV below r²SCAN+rVV10's, and its conduction-band bottom 0.22 eV above r²SCAN+rVV10's, whose gap is 0.71 eV with the supercell's settings. Unless it is said below, a deep level stays put while those edges move, so its depth changes by that edge's shift.", "The defect is neutral at every Fermi level, with no level in the gap. No positive state was found to be stable in the gap (though the crossing (+2/0) lies only 0.04 eV inside the valence band). No negative state was found to be stable in the gap (though the crossing (0/−1) lies only 0.16 eV inside the conduction band).", "At a charge of 0, one Ag atom nearby moves 1.0 Å towards the site, and then has 3 Se at 2.66 to 3.06 Å, 1 Ga at 2.71 Å and 1 Ag at 2.72 Å, while one other Ag atom moves 1.0 Å towards the site.", "At a charge of +2 it or the atoms near it can rearrange, but the best such structure that was found misses being stable by 0.09 eV where it comes nearest: its nearest Ga (at first 2.35 Å away) moves about 0.75 Å outwards, its nearest Mg (at first 2.53 Å away) moves about 0.85 Å outwards, and its 2 nearest Ag (at first 2.63 Å away) move about 0.6 Å outwards.", "These energies put the crystal 37 meV per atom above its competing phases of other formulas, so it is taken as level with them, which narrows the chemical potentials' range or fixes them.", "With the Fermi level at the valence-band top, the formation energy is 2.13 eV at a charge of +1. By these runs that charge is never stable, and in a larger cell the defect may not keep it."]}, "run_times": {"this_property": ["Our DFT code, r²SCAN single point, 2 runs (6 atoms): 11 s (64 k-points) and 38 s (243 k-points) on 4 vCPUs (Intel Xeon).", "Our DFT code, r²SCAN single point with band energies, 3 runs (6 atoms): from 9 s (135 k-points, bands at 4 k-points) to 66 s (144 k-points, bands at 283 k-points) on 4 vCPUs, summing to 85 s.", "Our DFT code, HSE06 single point with band energies (6 atoms, 135 k-points, bands at 2 k-points): 62 s on 16 vCPUs (AMD EPYC).", "Our DFT code, r²SCAN DFPT Γ-point phonons, permittivity and Born charges with their ground state (6 atoms, 144 k-points, further k-points of its own for the field's response): 1.7 min on 4 vCPUs (AMD EPYC 9R45).", "pydefect, finite-size charge corrections, 19 runs: 2 to 4 s each on 4 vCPUs (AMD EPYC), summing to 46 s.", "Its runs, timed or not, include those on the perfect crystal, and any on an element, but not those behind its hull of competing phases."]}}